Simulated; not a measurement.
{"formula": "Ti2NiZn", "space_group": "Pmma", "property": "plasma frequency and Fermi velocity", "method": {"name": "r²SCAN", "program": "The DFT code and BoltzTraP2 26.3.1", "known_error": "In our tests on 28 metals, its plasma frequencies missed the measured ones by 13% in the median and were mostly too high, most of all in the magnets Fe and FeSn, at 1.7 and 2.6 times the measured."}, "notes": ["BoltzTraP2 interpolated the bands from 414 irreducible k-points. The sums over the Fermi surface are at 300 K, without spin–orbit coupling. The plasma frequency is Drude's, unscreened. All electrons are taken to have one mean free path λ, which isn't calculated. Correlations that make electrons heavier are left out.", "These are the figures of the magnetic order that is given, and can change much with that order.", "The remaining notes are on the crystal's structure and ground state.", "r²SCAN can give a metal moments that are too large, or that the real one lacks, and can choose the wrong order."], "structure": {"cell": {"a": 6.121, "b": 3.001, "c": 6.286}, "sites": [["Ti", "4i", 0.0162, 0, 0.2326], ["Ni", "2f", 0.25, 0.5, 0.9674], ["Zn", "2f", 0.25, 0.5, 0.5221]], "relaxed_in": "r²SCAN", "starting_structure": "a calculated one from the Alexandria database"}, "values": {"plasma_frequency_eV": 2.53, "rms_fermi_velocity_1e5_m_per_s": 2.44, "resistivity_times_mean_free_path_1e-16_ohm_m2": 20.5, "lowest_plasma_frequency_eV": 1.71, "highest_plasma_frequency_eV": 2.94, "resistivity_times_mean_free_path_along_best_axis_1e-16_ohm_m2": 16.6, "resistivity_times_mean_free_path_along_worst_axis_1e-16_ohm_m2": 38.7}, "ground_state": {"method": "r²SCAN", "program": "dft", "energy_above_hull_meV_per_atom": 41, "magnetic_order": "antiferromagnetic"}, "notes_on_the_results": {"notes": ["The plasma frequency is 2.94 eV along b, 2.77 along a and 1.71 along c, with a root mean square of 2.53. On their own k-mesh, these sums have 0.59 states per eV and atom at the Fermi level.", "The resistivity times λ is 16.6 × 10⁻¹⁶ Ω m² along a, 16.7 along b and 38.7 along c, with a harmonic mean of 20.5."]}, "run_times": {"this_property": ["r²SCAN single point with band energies, 5 runs (16 atoms, 390 k-points, spin-polarised): from 25 s (bands at 70 k-points) to 2.5 min (bands at 320 k-points) on 16 vCPUs (Intel Xeon), summing to 5.5 min.", "BoltzTraP2, band interpolation and Boltzmann transport, 3 runs (16 atoms, 24 bands): from 4 s (70 irreducible k-points) to 5 s (414 irreducible k-points) on 4 vCPUs (AMD EPYC), summing to 13 s.", "Together these used 89 vCPU-minutes."]}}